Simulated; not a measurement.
{"formula": "Y2Pd6As3", "space_group": "P-62m", "property": "optical response and colour of a metal", "method": {"name": "r²SCAN", "program": "dft", "known_error": "In our tests on 21 metals, its reflectance near 633 nm missed the measured one by 4 percentage points in the median, but by 19 to 28 in copper, TiN and AuAl₂, and in an earlier test by 38 in VN."}, "notes": ["The spectrum is that of independent particles, without local fields or spin–orbit coupling. The free electrons' damping isn't calculated, but taken as 0.1 eV. The transitions between bands are smeared by 0.1 eV, and their lifetimes, which would smooth peaks and dips, are left out.", "A reflectance is a flat surface's at normal incidence, and the colour is that of its mirror reflection in daylight. They and ε are means over polarisations. The film is free-standing and has that mean ε, and the sunlight is AM1.5G. The sphere is far smaller than the wavelength, and a value for a range is a mean over photon energy.", "The lowest plasmon is taken as the first energy at which ε₁ rises through zero with an ε₂ under 2, or under 5 if that zero is sharp. The strongest peak of energy loss can lie far higher. Over 8 eV ε₁ often grazes zero, so the plasmon can be many eV wide, and another zero could have counted. Its energy hasn't been tested against measurement."], "structure": {"cell": {"a": 7.373, "c": 4.268}, "sites": [["Y", "2c", "1/3", "2/3", 0], ["Pd", "3f", 0.2127, 0, 0], ["Pd", "3g", 0.7002, 0, 0.5], ["As", "3g", 0.3731, 0, 0.5]], "relaxed_in": "r²SCAN", "starting_structure": "a guess, made by putting other elements into a known structure and scaling its cell"}, "values": {"unscreened_plasma_energy_of_free_electrons_eV": 2.95, "least_unscreened_plasma_energy_over_polarisations_eV": 2.8, "polarisation_of_plasmon_and_onset": "along c", "lowest_plasmon_eV": 11.77, "interband_onset_eV": null, "reflectance_percent": {"450 nm": 51, "550 nm": 56, "633 nm": 54, "650 nm": 54}, "permittivity_at_633_nm": {"ε1": -0.07, "ε2": 19}, "interband_ε2": {"0.5 eV": 70, "0.75 eV": 40, "1 eV": 31, "1.25 eV": 34, "1.5 eV": 26, "2 eV": 19, "3 eV": 10, "5 eV": 5.7}, "plasmonic_quality_−ε1/ε2_at_633_nm": 0.0, "colour_CIELAB": {"L*": 79, "a*": -3, "b*": 4, "C*": 4}, "sunlight_absorbed_by_an_opaque_piece_percent": 43, "daylight_through_a_10_nm_film_percent": 25, "width_of_hyperbolic_range_eV": 0.0, "absorption_of_a_small_sphere_in_water_um2_per_um3": {"400 to 700 nm": 19, "700 to 1350 nm": 5.5}, "mean_interband_ε2_from_800_to_2500_nm": 37}, "ground_state": {"method": "r²SCAN", "program": "dft", "energy_above_hull_meV_per_atom": 47, "magnetic_order": "none"}, "notes_on_the_results": {"notes": ["The free electrons' plasma energy is 2.95 eV (2.8 across c and 3.2 along c). The plasmon is given for light polarised along c, where the crystal conducts best. That polarisation's ε₁ first rises through zero at 1.48 eV, but with an ε₂ of 13 that is too damped to count as a plasmon. The lowest zero that is sharp, or has little loss, is the plasmon at 11.77 eV.", "For light polarised along c, the ε₂ of the transitions between bands is already over 1 at 0.3 eV, the lowest energy that is looked at, so no onset is given. A clear window, in which it stays under 1 just above the plasmon, is looked for only where the plasmon lies under 5 eV.", "At 633 nm, by axis, ε is −2.6 + 18i across c and 5.1 + 21i along c. Depending on the polarisation, it reflects 55% across c and 52% along c, a contrast of 3 points.", "The absorption of a small sphere of it in water has no strong, clear peak between 0.5 and 5 eV, but rises to 63 μm² per μm³ by 5 eV. The sphere's plasmon needs ε₁ near −3.5 and a small ε₂.", "From 6.28 eV to 6.97 eV, ε₁ is negative for one polarisation and positive for another, and that is the widest of several such stretches. But to count as hyperbolic it has to be larger in size than ε₂ in both, and no such range is 0.05 eV wide. Within that stretch it comes nearest at 6.40 eV, where ε is 0.94 + 5.0i across c and −0.48 + 6.3i along c."]}, "run_times": {"this_property": ["r²SCAN single point with independent-particle optics (11 atoms, 360 k-points, 188 bands, k·p interpolation between the k-points): 4.3 min on 4 vCPUs (Intel Xeon)."]}}